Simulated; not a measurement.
{"material": "P6₄22 TaSi₂(10-11) on C2/m Ni₃Sn₄(20-1)", "family": "joints between two conductors", "design": {"substrate": "Ni3Sn4", "film": "TaSi2", "fit": 1}, "method": "One abrupt interface between two stoichiometric slabs in vacuum, at 0 K, with the film strained to the substrate. Indices are on the axes of each space group's standard setting. Each crystal was relaxed beforehand in r²SCAN+rVV10 in VASP. The learned potential PET-MAD ranked its faces and endings, and with D3 chose the arrangement, and but for magnetic metals and some other magnets set the film's thinning and inner displacements and each slab's far face, which DFT holds as they are. r²SCAN+rVV10 in our DFT code (PAW, 480 eV, dipole correction) relaxed up to 6 Å on each side of the interface, and the same atoms of each slab alone, for up to three pairs of endings. The values are those of the pair with the highest work of separation less the cost of its two cuts, which is the potential's less what the bare slabs gain in DFT.", "check_against_measurements": {"summary": "The works were compared with published values for 30 pairs. The 6 pairs of solid elements, whose values rest on estimated surface energies, were 0.27 J/m² off (root mean square), but the 24 of a metal on a carbide, nitride or boride, mostly measured as liquid drops and then raised by 28% (the median by which the solid metals' calculated surface energies exceed their liquids' measured surface tensions), were 1.3 J/m² too high on average, and their differences hardly beat predicting none (1.15 against 1.26 J/m²). The work functions of 41 faces, nearly all of elements, were 0.31 eV off, and 0.11 eV too low on average. Works between other compounds, and the distance, are unchecked. About a fifth of the library was added after this comparison: most of its magnets, ordered alloys and semimetals, every crystal of over 24 atoms, and those with Pr, Nd or a noble gas.", "properties": {"work of separation": {"bar": "missed, with an error in a change of 1.18 J/m², against a bar of 0.45 and 1.44 for predicting no change", "least_change_taken_as_resolved": "1.45 J/m²"}, "contact potential": {"bar": "missed, with an error in a change of 0.41 eV, against a bar of 0.30 and 0.82 for predicting no change", "least_change_taken_as_resolved": "0.45 eV"}}}, "warnings": ["Nothing tests how far the two crystals would react in time, or whether this interface could be grown. Other faces, endings or oxygen contents can give very different values."], "substrate": {"formula": "Ni3Sn4", "space_group": "C2/m", "lattice_lengths_A": [12.135, 4.041, 5.201], "face": "(20-1)", "cells_in_the_ending": 1, "outer_planes_before_relaxing": "Sn, Ni at 0.3 Å, Ni at 0.7 Å, Ni at 1.2 Å", "on_the_relaxed_bare_face": "each element's outermost atom lies at a depth of 0.0 Å for Sn and 0.5 Å for Ni", "bare_work_function_eV": 4.41}, "film": {"formula": "TaSi2", "space_group": "P6_422", "lattice_lengths_A": [4.767, 4.767, 6.553], "face": "(10-11)", "cells_in_the_ending": 1, "outer_planes_before_relaxing": "Si, Si at 0.7 Å, TaSi at 1.2 Å, Ta at 1.8 Å (the cut goes through a plane of Si₂, and leaves it partly filled, with Si)", "on_the_relaxed_bare_face": "each element's outermost atom lies at a depth of 0.0 Å for Si and 1.1 Å for Ta", "note": "The lattice lengths are the unstrained crystal's, and the bare levels the strained film's.", "bare_work_function_eV": 4.69}, "fit": "3 cells of TaSi₂(10-11) on 4 of Ni₃Sn₄(20-1), with [11-2-3] along [010], in 111.2 Å² and 192 atoms; the film is strained by +0.9% and −0.5% in the plane and +0.0% along its normal", "values": {"work_of_separation_J_per_m2": 2.46, "shortest_distance_across_A": 2.17, "contact_potential_eV": 0.28}, "standard_errors": {"work_of_separation_J_per_m2": 0.06, "contact_potential_eV": 0.17, "shortest_distance_across_A": 0.01}, "definitions": {"work_of_separation_J_per_m2": "The energy to part the interface into two relaxed slabs, with the film still strained.", "shortest_distance_across_A": "The shortest distance between an atom of the substrate and one of the film.", "contact_potential_eV": "The film's work function less the substrate's, on the bare faces that join.", "standard_errors": "Rough allowances for tied endings, a field in a slab, charge in r²SCAN's bands or a semimetal's gap on the k-mesh. They aren't statistical, and leave out the method's own error."}, "search": ["the learned potential PET-MAD, with D3's dispersion, relaxed 126 placings of 9 pairs of endings, and has a work of separation of 2.87 J/m² for this one", "Ni₃Sn₄ ends, before relaxing and in one cell of its face, in Sn, Ni at 0.3 Å, Ni at 0.7 Å, Ni at 1.2 Å", "TaSi₂ ends, before relaxing and in one cell of its face, in Si, Si at 0.7 Å, TaSi at 1.2 Å, Ta at 1.8 Å (the cut goes through a plane of Si₂, and leaves it partly filled, with Si)", "TaSi₂ is chiral, and the search may have laid it in either hand"], "other_endings": ["in the same DFT with TaSi₂ ending in Si, TaSi at 0.5 Å, Ta at 1.1 Å, TaSi at 1.7 Å, which ranks 0.03 J/m² behind: contact potential +0.24 eV and work of separation 2.58 J/m², with a bare work function of 4.65 eV for TaSi₂ and Si–Ni nearest across (its joined cell's furthest atom, of Sn, moved 0.71 Å)", "in the same DFT with TaSi₂ ending in Si₂, Si at 0.7 Å, TaSi at 1.2 Å, Ta at 1.8 Å, which ranks 0.07 J/m² behind: contact potential +0.62 eV and work of separation 2.50 J/m², with a bare work function of 5.03 eV for TaSi₂ and Si–Ni nearest across (its joined cell's furthest atom, of Ni, moved 1.25 Å; less sure, for a rearranged joined cell)", "another pair of endings ties with the first, in this ranking or in the potential's alone, so its values could have come first"], "bonding": "shortest distance across 2.17 Å (Si–Ni, the film's atom first); contacts within 1.17 times their covalent radii and 0.7 Å of both atoms' shortest: Si–Ni 14.4 per nm² at 2.17–2.56 Å, Si–Sn 5.4 per nm² at 2.56–2.80 Å, Ta–Ni 3.6 per nm² at 2.73–2.96 Å, Ta–Sn 4.5 per nm² at 2.78–3.23 Å", "structure": {"cell_A": [[8.081, 0.0, 0.0], [4.041, 13.759, 0.0], [0.0, 0.0, 40.32]], "symbols": "Sn Sn Sn Ni Ni Ni Sn Sn Sn Sn Ni Ni Ni Sn Sn Sn Sn Ni Ni Ni Sn Sn Sn Sn Ni Ni Ni Sn Sn Sn Sn Ni Ni Ni Sn Sn Sn Sn Ni Ni Ni Sn Sn Sn Sn Ni Ni Ni Sn Sn Sn Sn Ni Ni Ni Sn Sn Sn Sn Ni Ni Ni Sn Sn Sn Sn Ni Ni Ni Sn Sn Sn Sn Ni Ni Ni Sn Sn Sn Sn Ni Ni Ni Sn Si Si Si Ta Ta Ta Si Si Si Si Si Si Ta Ta Ta Si Si Si Si Si Si Ta Ta Ta Si Si Si Si Si Si Ta Ta Ta Si Si Si Si Si Si Ta Ta Ta Si Si Si Si Si Si Ta Ta Ta Si Si Si Si Si Si Ta Ta Ta Si Si Si Si Si Si Ta Ta Ta Si Si Si Si Si Si Ta Ta Ta Si Si Si Si Si Si Ta Ta Ta Si Si Si Si Si Si Ta Ta Ta Si Si Si Si Si Si Ta Ta Ta Si Si Si", "substrate_atoms": 84, "positions_from_the_learned_potential_A": [[2.02, 2.36, 6.94], [4.04, 4.74, 7.15], [2.02, 6.81, 8.51], [2.02, 4.16, 8.92], [2.02, 1.39, 9.27], [4.04, 5.6, 9.77], [4.04, 2.89, 9.9], [2.02, 5.07, 11.36], [2.02, 0.52, 11.63], [4.04, 2.7, 12.94], [2.02, 6.85, 13.27], [2.02, 4.15, 13.69], [2.04, 1.39, 14.13], [4.03, 5.6, 14.48], [4.05, 0.87, 15.82], [2.03, 3.23, 16.0], [3.71, 5.28, 17.7], [3.95, 2.7, 17.72], [4.04, 13.75, 18.12], [1.88, 4.07, 19.36], [2.04, 1.39, 18.71], [4.04, 9.24, 6.94], [6.06, 11.62, 7.15], [4.04, 13.69, 8.51], [4.04, 11.04, 8.92], [4.04, 8.27, 9.27], [6.06, 12.48, 9.77], [6.06, 9.77, 9.9], [4.04, 11.95, 11.36], [4.04, 7.4, 11.63], [6.06, 9.58, 12.94], [4.04, 13.73, 13.27], [4.04, 11.03, 13.69], [4.06, 8.26, 14.12], [6.08, 12.48, 14.49], [6.09, 7.71, 15.78], [4.14, 10.11, 15.89], [6.25, 12.15, 17.54], [6.29, 9.44, 17.91], [10.01, 6.66, 18.96], [4.15, 10.94, 18.24], [3.93, 8.38, 18.33], [6.06, 2.36, 6.94], [8.08, 4.74, 7.15], [6.06, 6.81, 8.51], [6.06, 4.16, 8.92], [6.06, 1.39, 9.27], [8.08, 5.6, 9.77], [8.08, 2.89, 9.9], [6.06, 5.07, 11.36], [6.06, 0.52, 11.63], [8.08, 2.7, 12.94], [6.06, 6.85, 13.27], [6.06, 4.15, 13.69], [6.05, 1.42, 14.15], [8.09, 5.59, 14.45], [8.08, 0.9, 15.75], [6.04, 3.28, 16.0], [8.09, 5.48, 17.61], [8.15, 2.79, 17.61], [8.16, 13.68, 18.28], [5.95, 4.11, 18.43], [6.01, 1.5, 18.68], [8.08, 9.24, 6.94], [10.1, 11.62, 7.15], [8.08, 13.69, 8.51], [8.08, 11.04, 8.92], [8.08, 8.27, 9.27], [10.1, 12.48, 9.77], [10.1, 9.77, 9.9], [8.08, 11.95, 11.36], [8.08, 7.4, 11.63], [10.1, 9.58, 12.94], [8.08, 13.73, 13.27], [8.08, 11.03, 13.69], [8.05, 8.28, 14.08], [10.09, 12.48, 14.41], [10.06, 7.74, 15.73], [8.02, 10.07, 16.01], [10.18, 12.27, 17.33], [10.1, 9.69, 17.35], [5.82, 6.65, 18.03], [8.42, 11.17, 18.86], [8.52, 8.69, 19.16], [2.47, 1.75, 33.38], [4.15, 3.52, 33.01], [7.15, 3.1, 32.41], [6.88, 13.15, 32.37], [5.28, 1.35, 31.86], [0.43, 1.08, 31.26], [2.85, 1.95, 31.07], [5.33, 3.87, 30.81], [8.28, 13.49, 30.13], [8.52, 3.54, 30.08], [6.76, 1.8, 29.49], [1.74, 1.57, 28.93], [4.28, 2.31, 28.95], [4.05, 13.49, 28.37], [7.19, 13.21, 27.8], [5.62, 0.28, 27.77], [8.08, 2.22, 27.27], [5.64, 2.67, 26.67], [3.21, 1.91, 26.61], [1.44, 0.17, 25.99], [8.57, 13.69, 25.5], [7.03, 0.65, 25.47], [1.44, 2.68, 24.9], [4.59, 2.39, 24.3], [7.04, 3.22, 24.29], [2.8, 0.6, 23.8], [0.3, 0.99, 23.28], [5.97, 0.25, 23.13], [2.95, 3.15, 22.45], [5.99, 2.9, 21.95], [8.5, 3.58, 22.08], [4.27, 1.04, 21.35], [7.4, 0.75, 20.95], [1.76, 1.44, 21.26], [4.2, 3.6, 20.09], [7.69, 3.49, 19.73], [9.2, 6.34, 33.38], [2.8, 8.11, 33.01], [5.8, 7.69, 32.41], [1.5, 3.98, 32.37], [3.94, 5.93, 31.86], [7.17, 5.67, 31.26], [9.59, 6.53, 31.07], [3.98, 8.46, 30.81], [2.9, 4.32, 30.13], [7.17, 8.13, 30.08], [5.41, 6.39, 29.49], [8.47, 6.16, 28.93], [2.93, 6.9, 28.95], [6.74, 4.32, 28.37], [1.81, 4.03, 27.8], [4.28, 4.86, 27.77], [6.73, 6.81, 27.27], [4.3, 7.26, 26.67], [9.94, 6.49, 26.61], [8.17, 4.76, 25.99], [3.18, 4.52, 25.5], [5.68, 5.24, 25.47], [8.16, 7.26, 24.91], [3.25, 6.96, 24.33], [5.7, 7.81, 24.31], [9.54, 5.18, 23.8], [7.11, 5.62, 23.16], [4.71, 4.85, 23.11], [9.55, 7.64, 22.57], [4.65, 7.42, 22.02], [7.11, 8.21, 22.07], [2.87, 5.59, 21.45], [6.05, 5.39, 20.82], [8.54, 6.02, 20.73], [2.78, 8.09, 20.61], [6.1, 7.89, 19.8], [7.86, 10.92, 33.38], [9.54, 12.69, 33.01], [4.45, 12.28, 32.41], [8.23, 8.57, 32.37], [10.67, 10.52, 31.86], [5.82, 10.25, 31.26], [8.24, 11.12, 31.07], [10.72, 13.04, 30.81], [9.63, 8.9, 30.13], [5.83, 12.71, 30.08], [4.06, 10.97, 29.49], [7.13, 10.74, 28.93], [9.67, 11.48, 28.95], [5.4, 8.9, 28.37], [8.54, 8.62, 27.8], [2.93, 9.45, 27.77], [5.39, 11.4, 27.27], [11.03, 11.84, 26.67], [8.6, 11.08, 26.61], [6.82, 9.35, 25.99], [9.92, 9.1, 25.5], [4.33, 9.83, 25.47], [6.81, 11.85, 24.91], [9.93, 11.56, 24.31], [4.32, 12.37, 24.32], [8.15, 9.78, 23.81], [5.72, 10.2, 23.19], [3.3, 9.41, 23.15], [8.21, 12.31, 22.45], [11.29, 12.01, 22.01], [5.71, 12.72, 22.13], [9.53, 10.18, 21.52], [4.66, 9.93, 20.85], [7.1, 10.82, 20.79], [9.43, 12.65, 20.27], [4.42, 12.38, 19.87]], "relaxed_positions_A": [[2.02, 2.36, 6.94], [4.04, 4.74, 7.15], [2.02, 6.81, 8.51], [2.02, 4.16, 8.92], [2.02, 1.39, 9.27], [4.04, 5.6, 9.77], [4.04, 2.89, 9.9], [2.02, 5.07, 11.36], [2.02, 0.52, 11.63], [4.04, 2.7, 12.94], [2.02, 6.85, 13.27], [2.02, 4.15, 13.69], [2.03, 1.42, 14.09], [4.01, 5.62, 14.53], [4.05, 0.87, 15.83], [2.03, 3.23, 16.0], [3.76, 5.29, 17.67], [3.96, 2.7, 17.76], [4.04, 13.78, 18.16], [1.86, 4.11, 19.3], [2.02, 1.44, 18.72], [4.04, 9.24, 6.94], [6.06, 11.62, 7.15], [4.04, 13.69, 8.51], [4.04, 11.04, 8.92], [4.04, 8.27, 9.27], [6.06, 12.48, 9.77], [6.06, 9.77, 9.9], [4.04, 11.95, 11.36], [4.04, 7.4, 11.63], [6.06, 9.58, 12.94], [4.04, 13.73, 13.27], [4.04, 11.03, 13.69], [4.06, 8.29, 14.12], [6.08, 12.51, 14.54], [6.1, 7.73, 15.8], [4.16, 10.14, 15.92], [6.23, 12.17, 17.61], [6.29, 9.46, 17.92], [10.07, 6.7, 18.91], [4.1, 10.95, 18.27], [3.97, 8.39, 18.37], [6.06, 2.36, 6.94], [8.08, 4.74, 7.15], [6.06, 6.81, 8.51], [6.06, 4.16, 8.92], [6.06, 1.39, 9.27], [8.08, 5.6, 9.77], [8.08, 2.89, 9.9], [6.06, 5.07, 11.36], [6.06, 0.52, 11.63], [8.08, 2.7, 12.94], [6.06, 6.85, 13.27], [6.06, 4.15, 13.69], [6.05, 1.44, 14.14], [8.1, 5.6, 14.47], [8.08, 0.92, 15.77], [6.04, 3.28, 16.02], [8.11, 5.49, 17.6], [8.13, 2.82, 17.6], [8.16, 13.68, 18.33], [5.95, 4.14, 18.45], [5.99, 1.52, 18.76], [8.08, 9.24, 6.94], [10.1, 11.62, 7.15], [8.08, 13.69, 8.51], [8.08, 11.04, 8.92], [8.08, 8.27, 9.27], [10.1, 12.48, 9.77], [10.1, 9.77, 9.9], [8.08, 11.95, 11.36], [8.08, 7.4, 11.63], [10.1, 9.58, 12.94], [8.08, 13.73, 13.27], [8.08, 11.03, 13.69], [8.06, 8.3, 14.07], [10.09, 12.49, 14.44], [10.05, 7.78, 15.74], [8.03, 10.08, 16.03], [10.17, 12.29, 17.35], [10.11, 9.7, 17.38], [5.86, 6.67, 18.07], [8.38, 11.19, 18.89], [8.55, 8.71, 19.21], [2.51, 1.73, 33.47], [4.19, 3.5, 33.1], [7.19, 3.08, 32.49], [6.92, 13.13, 32.45], [5.32, 1.33, 31.95], [0.47, 1.06, 31.35], [2.89, 1.93, 31.16], [5.37, 3.85, 30.9], [8.33, 13.47, 30.22], [8.56, 3.52, 30.17], [6.8, 1.78, 29.58], [1.78, 1.55, 29.02], [4.32, 2.29, 29.04], [4.09, 13.47, 28.46], [7.23, 13.19, 27.89], [5.66, 0.26, 27.86], [8.12, 2.2, 27.36], [5.68, 2.65, 26.76], [3.25, 1.89, 26.7], [1.48, 0.16, 26.08], [8.61, 13.67, 25.59], [7.07, 0.63, 25.56], [1.48, 2.66, 24.98], [4.63, 2.38, 24.38], [7.09, 3.21, 24.34], [2.83, 0.57, 23.87], [0.4, 0.99, 23.33], [6.03, 0.26, 23.2], [3.01, 3.13, 22.48], [6.02, 2.93, 22.0], [8.57, 3.53, 22.11], [4.37, 1.02, 21.41], [7.46, 0.77, 21.0], [1.85, 1.4, 21.28], [4.2, 3.65, 20.12], [7.7, 3.52, 19.74], [9.24, 6.32, 33.47], [2.84, 8.09, 33.1], [5.84, 7.67, 32.49], [1.54, 3.96, 32.45], [3.98, 5.91, 31.95], [7.21, 5.65, 31.35], [9.63, 6.51, 31.16], [4.02, 8.44, 30.9], [2.94, 4.3, 30.22], [7.21, 8.11, 30.17], [5.45, 6.37, 29.58], [8.52, 6.14, 29.02], [2.98, 6.88, 29.04], [6.78, 4.3, 28.46], [1.85, 4.01, 27.89], [4.32, 4.85, 27.86], [6.77, 6.79, 27.36], [4.34, 7.24, 26.76], [9.99, 6.47, 26.7], [8.21, 4.74, 26.08], [3.22, 4.5, 25.59], [5.72, 5.22, 25.56], [8.21, 7.24, 24.97], [3.29, 6.94, 24.39], [5.75, 7.79, 24.35], [9.57, 5.14, 23.86], [7.17, 5.61, 23.2], [4.75, 4.86, 23.17], [9.61, 7.64, 22.63], [4.69, 7.42, 22.04], [7.17, 8.23, 22.09], [2.9, 5.59, 21.51], [6.1, 5.41, 20.86], [8.62, 5.83, 20.59], [2.8, 8.09, 20.63], [6.13, 7.92, 19.84], [7.9, 10.9, 33.47], [9.58, 12.67, 33.1], [4.49, 12.26, 32.49], [8.27, 8.55, 32.45], [10.71, 10.5, 31.95], [5.86, 10.23, 31.35], [8.28, 11.1, 31.16], [10.76, 13.02, 30.9], [9.67, 8.89, 30.22], [5.87, 12.7, 30.17], [4.1, 10.95, 29.58], [7.17, 10.73, 29.02], [9.71, 11.46, 29.04], [5.44, 8.88, 28.46], [8.58, 8.6, 27.89], [2.97, 9.43, 27.86], [5.43, 11.38, 27.36], [11.07, 11.83, 26.76], [8.64, 11.06, 26.7], [6.87, 9.33, 26.08], [9.96, 9.08, 25.59], [4.37, 9.81, 25.56], [6.86, 11.84, 24.97], [9.97, 11.56, 24.39], [4.38, 12.35, 24.38], [8.2, 9.75, 23.88], [5.78, 10.18, 23.25], [3.33, 9.4, 23.21], [8.27, 12.31, 22.51], [11.32, 12.0, 22.1], [5.76, 12.7, 22.16], [9.57, 10.16, 21.58], [4.69, 9.97, 20.89], [7.16, 10.77, 20.84], [9.39, 12.63, 20.32], [4.2, 12.37, 19.9]], "largest_force_eV_per_A": 0.036}, "run_times": ["structure search with the learned potential PET-MAD and D3 (192 atoms): 795 s on 16 vCPUs (AMD EPYC).", "r²SCAN+rVV10 relaxation of a slab in our DFT code, 7 runs (84 to 192 atoms): 94 to 1,067 s each on 16 vCPUs (AMD EPYC).", "r²SCAN+rVV10 single point of a slab in our DFT code, 7 runs (84 to 192 atoms): 56 to 704 s each on 16 vCPUs (AMD EPYC, Intel Xeon)."]}